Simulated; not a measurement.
{"formula": "CrTa2Te6", "space_group": "C2/m", "property": "one free layer's structure and bands, and the energy to peel it off the crystal", "method": {"name": "r²SCAN+rVV10", "program": "dft", "known_error": "Layers with moments or a Hubbard U are all but untested against measurement, and in our tests of r²SCAN+rVV10 on others its exfoliation energies lay within the wide scatter of measurements for three crystals and 35% under the one measurement for a fourth, and of gapless layers only graphene has been compared, whose work function it put 0.3 eV too low."}, "notes": ["The layer's values leave out spin–orbit coupling.", "The free layer keeps the order of spins that it has within the crystal, and no other was tried.", "r²SCAN can give a metal moments that the real one lacks, so the layer's may be false, and so may the bands that it has with them.", "The shortest contact between the crystal's layers is Te–Te.", "The layer was relaxed with about 14 Å of vacuum between its images, keeping its symmetry, and wasn't tested for distortions or unstable vibrations. Its cell is converged to about 0.3% by its stress, with any steps made between relaxations in fixed cells.", "The space group and the ground state are the bulk crystal's, as are the sizes of the errors in the later notes, though their warnings about the method hold for the layer too.", "The remaining notes are on the crystal's structure and ground state.", "r²SCAN+rVV10 can give a metal moments that are too large, or that the real one lacks, and can choose the wrong order."], "caution": "The crystal's structure or ground state is in some doubt; see the notes after the results.", "values": {"exfoliation_energy_meV_per_Å2": 23.1, "exfoliation_energy_meV_per_atom": 94, "layer_band_gap_eV": 0.0, "layer_states_at_fermi_level_per_eV_per_atom": 0.33, "layer_work_function_eV": 4.85, "layer_magnetic_order": "antiferromagnetic", "layer_thickness_between_outermost_nuclei_Å": 3.92, "layer_strain_when_freed_percent": {"least": -0.6, "greatest": -0.5}, "layer_spacing_in_the_crystal_Å": 6.68, "shortest_contact_between_layers_Å": 3.78}, "structure": {"free_layer": {"layer_group_in_its_standard_setting": "p2_1/m11", "cell": {"a": 3.714, "b": 39.004, "gamma": 90.0}, "columns": ["element", "x", "y", "height_Å", "moment_within_its_sphere_μB"], "atoms": [["Cr", 0.75, 0.126, -0.004, -3.0], ["Cr", 0.75, 0.626, -0.004, 3.0], ["Cr", 0.25, 0.374, 0.004, 3.0], ["Cr", 0.25, 0.874, 0.004, -3.0], ["Ta", 0.75, 0.4653, -0.066, 0.13], ["Ta", 0.75, 0.9653, -0.066, -0.13], ["Ta", 0.25, 0.2041, -0.061, -0.04], ["Ta", 0.25, 0.7041, -0.061, 0.04], ["Ta", 0.75, 0.2959, 0.061, 0.04], ["Ta", 0.75, 0.7959, 0.061, -0.04], ["Ta", 0.25, 0.0347, 0.066, -0.13], ["Ta", 0.25, 0.5347, 0.066, 0.13], ["Te", 0.25, 0.486, -1.961, 0.0], ["Te", 0.25, 0.986, -1.961, 0.0], ["Te", 0.25, 0.1507, -1.772, 0.06], ["Te", 0.25, 0.6507, -1.772, -0.06], ["Te", 0.25, 0.3208, -1.767, -0.04], ["Te", 0.25, 0.8208, -1.767, 0.04], ["Te", 0.75, 0.2372, -1.696, 0.0], ["Te", 0.75, 0.7372, -1.696, 0.0], ["Te", 0.75, 0.4034, -1.601, -0.1], ["Te", 0.75, 0.9034, -1.601, 0.1], ["Te", 0.75, 0.0695, -1.59, 0.06], ["Te", 0.75, 0.5695, -1.59, -0.06], ["Te", 0.25, 0.4305, 1.59, -0.06], ["Te", 0.25, 0.9305, 1.59, 0.06], ["Te", 0.25, 0.0966, 1.601, 0.1], ["Te", 0.25, 0.5966, 1.601, -0.1], ["Te", 0.25, 0.2628, 1.696, 0.0], ["Te", 0.25, 0.7628, 1.696, 0.0], ["Te", 0.75, 0.1792, 1.767, 0.04], ["Te", 0.75, 0.6792, 1.767, -0.04], ["Te", 0.75, 0.3493, 1.772, -0.06], ["Te", 0.75, 0.8493, 1.772, 0.06], ["Te", 0.75, 0.014, 1.961, 0.0], ["Te", 0.75, 0.514, 1.961, 0.0]], "relaxed_in": "r²SCAN+rVV10"}, "bulk_crystal": {"cell": {"a": 14.792, "b": 3.736, "c": 18.824, "beta": 109.85}, "sites": [["Cr", "4i", 0.0015, 0, 0.755], ["Ta", "4i", 0.3116, 0, 0.5698], ["Ta", "4i", 0.3375, 0, 0.0879], ["Te", "4i", 0.02, 0, 0.9038], ["Te", "4i", 0.0351, 0, 0.3963], ["Te", "4i", 0.3085, 0, 0.9301], ["Te", "4i", 0.3251, 0, 0.4267], ["Te", "4i", 0.3608, 0, 0.2371], ["Te", "4i", 0.3613, 0, 0.7314]], "relaxed_in": "r²SCAN+rVV10", "starting_structure": "a calculated one from the Alexandria database"}}, "ground_state": {"method": "r²SCAN+rVV10", "program": "dft", "energy_above_hull_meV_per_atom": 27, "magnetic_order": "antiferromagnetic", "kind_of_order_is_decided_in_this_method": false}, "notes_on_the_results": {"notes": ["The cell given is the layer's magnetic one, with 2 times the area of its chemical cell.", "The remaining notes are on the crystal's structure and ground state.", "The crystal's relaxation began in space group C2/m with 9 atoms in the primitive cell, and didn't keep that symmetry.", "The magnetic order is undecided, since the lowest states are too close to rank with confidence."]}, "run_times": {"this_property": ["r²SCAN+rVV10 single point, 11 runs (36 atoms, spin-polarised): from 2.3 min (30 k-points, cell with vacuum) to 18 min (300 k-points) on 16 vCPUs, summing to 1.7 h.", "r²SCAN+rVV10 relaxation in a fixed cell, 9 runs (36 atoms, 30 k-points, spin-polarised, cell with vacuum): from 2.7 min (8 steps) to 11 min (7 steps) on 16 vCPUs, summing to 48 min.", "r²SCAN+rVV10 single point with band energies (36 atoms, 30 k-points, bands at 54 k-points, spin-polarised, cell with vacuum): 5.7 min on 16 vCPUs (Intel Xeon).", "Together these used 41 vCPU-hours."]}}